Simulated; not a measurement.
{"formula": "TlBiTe2", "space_group": "R-3m", "property": "point defect", "of": {"defect": "interstitial Te"}, "method": {"name": "r²SCAN+rVV10 supercell at one k-point, searched from several starting structures in PBEsol, corrected for its size, and set against HSE06's band edges", "program": "VASP 6.6.1, with our DFT code for the band edges and the permittivity, and pydefect 0.10.1 for the correction"}, "notes": ["Charges from +4 to −2 were calculated, in a supercell of 48 atoms whose images lie 12.2 Å apart. There, at one mean-value k-point, away from Γ, VASP relaxed 24 defect structures with PBEsol, and then, with r²SCAN+rVV10, the best at each charge that the defect held. A relaxation stops, often at its first step in the second functional, once it is predicted to gain under 4 meV more in the first or 8 meV in the second, and that gain is counted. One that runs out of steps may have up to 50 meV left. The size correction (after Kumagai and Oba) uses a static permittivity of 65 to 114 by axis.", "The remaining notes are on the crystal's structure and ground state.", "Without spin–orbit coupling, the gap in r²SCAN+rVV10 of a compound of Pb, Bi or Po can be far wider than the real one, as it is in PbTe and Bi₂Te₃.", "With spin–orbit coupling a gap in r²SCAN+rVV10 is usually too narrow, so it needn't be nearer the real one than the gap without."], "structure": {"cell": {"a": 4.522, "c": 23.504}, "sites": [["Tl", "3a", 0, 0, 0], ["Bi", "3b", 0, 0, 0.5], ["Te", "6c", 0, 0, 0.242]], "relaxed_in": "r²SCAN+rVV10", "starting_structure": "a calculated one from the Materials Project"}, "values": {"host_band_gap_eV": 0.67, "stable_charges": [0], "transition_levels": [], "formation_energy_with_fermi_level_at_valence_band_top_eV": {"+4": 2.06, "+3": 1.7, "+2": 1.53, "+1": 1.64, "0": 1.38, "-1": 2.44, "-2": 3.37}, "formation_energy_with_fermi_level_in_mid_gap_eV": 1.38, "growth_for_these_energies": {"favours_the_defect": "most", "chemical_potentials_from_elements_at_0_K_eV": {"Te": 0.0}, "in_equilibrium_with": ["elemental Te"]}, "opposite_growth": {"chemical_potentials_from_elements_at_0_K_eV": {"Te": -0.56}, "in_equilibrium_with": ["elemental Bi", "solid Tl₉BiTe₆ from the Materials Project"], "adds_to_formation_energy_eV": 0.56}}, "ground_state": {"method": "r²SCAN+rVV10", "program": "our DFT code", "energy_above_hull_meV_per_atom": 0, "magnetic_order": "none"}, "notes_on_the_results": {"notes": ["Aligned by the mean electrostatic potential, HSE06's valence-band top lies 0.10 eV below r²SCAN+rVV10's, and its conduction-band bottom 0.02 eV above r²SCAN+rVV10's, whose gap is 0.55 eV with the supercell's settings. Spin–orbit coupling is left out, and may narrow that gap by up to about 1 eV. Unless it is said below, a deep level stays put while those edges move, so its depth changes by that edge's shift.", "The defect is neutral at every Fermi level, with no level in the gap. No positive state was found to be stable in the gap (though the crossing (+2/0) lies only 0.07 eV inside the valence band). No negative state was found to be stable in the gap (though the crossing (0/−1) lies only 0.40 eV inside the conduction band).", "At a charge of 0, it has 2 Te at 2.87 to 2.94 Å and 2 Tl at 3.06 Å, and 2 Tl atoms have moved 0.8 Å away from it.", "At a charge of +2 it or the atoms near it can rearrange, but the best such structure that was found misses being stable by 0.15 eV where it comes nearest: it has 3 Te at 2.86 to 3.15 Å, 3 Tl at 3.02 to 3.49 Å and 1 Bi at 3.47 Å, and one Tl atom has moved 1.1 Å away from it.", "At a charge of +4, +3, +1 and −1, where it isn't stable, the last carriers may be the band's own, which only so small a cell holds near the defect. Only its likeliest places were calculated, so a lower one may have been missed. Only the nearest neighbours are listed, so longer bonds may be left out."], "on_the_method": {"known_error": "This sort of defect wasn't checked systematically, but donors' levels deeper than 0.1 eV were 0.4 eV from measured ones on average, and anion vacancies' 0.6 eV; formation energies were 0.5 eV off for Schottky and Frenkel pairs, nearly all in halides, and a like calculation of neutral oxygen vacancies was 0.8 eV off."}}, "run_times": {"this_property": ["Our DFT code, r²SCAN single point, 2 runs (4 atoms): 7 s (64 k-points) and 10 s (256 k-points) on 4 vCPUs (AMD EPYC).", "Our DFT code, r²SCAN single point with band energies, 3 runs (4 atoms, 196 k-points): from 5 s (bands at 11 k-points) to 15 s (bands at 98 k-points) on 4 vCPUs (AMD EPYC), summing to 27 s.", "Our DFT code, HSE06 single point with band energies (4 atoms, 108 k-points, bands at 2 k-points): 33 s on 16 vCPUs (AMD EPYC).", "Our DFT code, r²SCAN single point with band energies (4 atoms, 196 k-points, bands at 4 k-points): 8 s on 4 vCPUs (Intel Xeon 6975P-C).", "Our DFT code, r²SCAN DFPT Γ-point phonons, permittivity and Born charges with their ground state (4 atoms, 256 k-points, further k-points of its own for the field's response): 3.3 min on 4 vCPUs (Intel Xeon Platinum 8175M).", "pydefect, finite-size charge corrections, 26 runs: 2 to 4 s each on 4 vCPUs, summing to 68 s.", "Its runs, timed or not, include those on the perfect crystal, and any on an element, but not those behind its hull of competing phases."]}}